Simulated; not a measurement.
{"formula": "MgV4O8", "space_group": "C2", "property": "lattice thermal conductivity", "of": {"temperature_K": 300}, "method": {"name": "harmonic phonons by finite displacements in r²SCAN+U", "program": "Our DFT code for the forces and phonopy 4.13 for the interpolation, with our own scripts for the force constants and sums", "known_error": "In our tests of r²SCAN, 11 of 136 crystals with a measured structure had an imaginary mode, and in 7 crystals whose lowest mode was at 20i to 73i cm⁻¹, VASP's lay within 9 cm⁻¹ of it."}, "notes": ["Wavevectors q are in the reciprocal axes of the conventional cell. After ≡ comes the shortest equivalent one.", "The remaining notes are on the crystal's structure and ground state.", "The crystal's structure is within 0.1 Å of space group Imm2.", "In our tests on oxides, the gap in r²SCAN with a U missed measured ones by 0.5 eV on average, and was about as often too wide as too narrow.", "r²SCAN+U can choose the wrong magnetic order, or give one to a crystal that really has none.", "With a U, an order of the d orbitals can distort a crystal far more than it really does."], "caution": "Some of these results are doubtful; see the notes after them.", "structure": {"cell": {"a": 8.502, "b": 7.995, "c": 5.974, "beta": 134.23}, "sites": [["Mg", "2a", 0, 0, 0], ["V", "4c", 0.0001, 0.6096, 0.7513], ["V", "4c", 0.2424, 0.8826, 0.7447], ["O", "4c", 0.0023, 0.8635, 0.7278], ["O", "4c", 0.0034, 0.3893, 0.2258], ["O", "4c", 0.2076, 0.6189, 0.2069], ["O", "4c", 0.222, 0.631, 0.7202]], "relaxed_in": "r²SCAN+U (U = 1 eV on V)", "starting_structure": "a calculated one from the Materials Project"}, "values": {"conductivity_W_per_m_K": null}, "ground_state": {"method": "r²SCAN+U", "program": "our DFT code", "energy_above_hull_meV_per_atom": 83, "magnetic_order": "antiferromagnetic"}, "notes_on_the_results": {"notes": ["No conductivity was calculated, since the Boltzmann equation needs every phonon to be real.", "There are imaginary modes at 2 of the 6 wavevectors that were calculated. The lowest calculated mode is 137i cm⁻¹ at the zone-boundary point q = (1, 0, 0) ≡ (0, 1, 0). It has 53% of its kinetic energy on O and 46% on V. O moves furthest. So the crystal would distort at 0 K, unless zero-point motion prevents it. Heat can make such a structure stable, which harmonic phonons can't show.", "Its d or f orbitals are ordered, and how its modes split depends on which of their states the search found.", "The remaining notes are on the crystal's structure and ground state.", "The crystal's relaxation began in space group Imm2 with 13 atoms in the primitive cell, and didn't keep that symmetry.", "Another structure of this formula, one from the Materials Project in space group C2/m, lies 16 meV per atom below the crystal."]}, "run_times": {"this_property": ["Our DFT code, r²SCAN+U single point, 179 runs (spin-polarised): from 52 s (26 atoms, 192 k-points) to 7.7 min (52 atoms, 96 k-points) on 16 vCPUs (AMD EPYC), summing to 8.2 h.", "Our DFT code, PBEsol+U single point, 2 runs (26 atoms, 32 k-points, spin-polarised): 23 to 29 s each on 4 vCPUs (AMD EPYC).", "Our DFT code, PBEsol+U single point (26 atoms, 192 k-points, spin-polarised): 44 s on 16 vCPUs (AMD EPYC).", "Our DFT code, PBEsol+U search for the lowest filling of the orbitals (26 atoms, 8 k-points, spin-polarised, light settings): 2.0 min on 4 vCPUs (AMD EPYC).", "Our DFT code, PBEsol+U relaxation, 2 runs (26 atoms, spin-polarised): 30 s (147 k-points, 2 steps) and 68 s (72 k-points, 11 steps) on 16 vCPUs (AMD EPYC).", "Our DFT code, PBEsol+U single point with band energies, 2 runs (26 atoms, 147 k-points, spin-polarised): 44 s (bands at 30 k-points) and 1.9 min (bands at 150 k-points) on 16 vCPUs (AMD EPYC).", "Our DFT code, PBEsol+U DFPT permittivity and Born charges with their ground state (26 atoms, 72 k-points, 288-point k-mesh for the field's response in a reduced basis, spin-polarised): 11 min on 16 vCPUs (AMD EPYC).", "phonopy, phonon spectrum and thermal properties from given force constants (13 atoms): 10 s on 4 vCPUs (AMD EPYC).", "phonopy, phonon density of states from given force constants (13 atoms): 5 s on 4 vCPUs (AMD EPYC).", "Together these used 136 vCPU-hours."]}}